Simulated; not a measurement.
{"material": "amorphous SiO₂/largely crystalline HfO₂ with an oxide layer of 50% Dy and 50% Ta", "family": "dipole layers between amorphous silica and largely crystalline hafnia", "design": {"dopant": "Ta", "codopant": "Dy", "share": 50}, "added_cations_1e14_per_cm2": {"Dy": 3.63, "Ta": 3.63}, "method": "Learned potentials made this structure. NEP89 quenched the two films, and PET-MAD relaxed them, and then, with every mass set to 25 u, melted the middle of the stack at 5000 K, held it at 3200 K for 4.5 ps, cooled it to 1400 K in 9 ps and then to 100 K, and relaxed it. r²SCAN in our DFT code at 500 eV (PAW, Γ point, dipole correction) then relaxed it for up to 12 steps, towards 0.12 eV/Å. Atoms tagged 0 stayed where the potentials put them, and those tagged 2 moved as one body. The undoped stacks' and crystalline oxides' values were calculated beforehand in our DFT code, with the same PAW files. A threshold shift is the vacuum step of a blank, which is the same stack with a layer of HfO₂, less this stack's. The learned potential is poor for open 4f shells, so it melted Y in place of Dy, and only the DFT relaxation tells the two apart. There Dy is trivalent, with its 4f electrons held in the core, so their levels are left out of the gap.", "check_against_measurements": "This method missed its check: for six elements, differences between mean shifts were 0.32 V off, where 0.25 was allowed and predicting no change gives 0.44. That supports a large change's direction, and not its size. The other quantities are unchecked. Measured with Dy alone, in other stacks: about −0.25 V from a 1 nm cap, of which an unknown share reached the interface (Van Elshocht et al., Journal of Vacuum Science and Technology B 27, 209, 2009).", "limits": "There is no silicon channel, gate metal or fixed charge, and the layer was put at the interface by hand. The potentials have no explicit long-range electrostatics. PET-MAD's energies favour large dipoles more than r²SCAN's do, so it probably exaggerates differences between layers. The slab's free faces can set its gap. The melt's height is fixed by an assumed volume for each oxide, which the added thickness mostly repeats.", "note": "This is one small glass. Its step scatters from glass to glass by 0.6 to 1.2 V, depending on the layer, so only the mean of many is a prediction. A state's shares are as our DFT code divides it among the atoms, and another division would give other shares.", "caution": "Some of these results are doubtful; see the notes after them.", "zero_of_the_shifts": "The blank only adds HfO₂ to HfO₂, which should shift nothing, yet its vacuum step lies 0.26 ± 0.05 V from that of the stack with no layer, for an unknown cause. So the zero of these shifts is unsure by about that much, and those from the blank were mostly more negative than the measured ones. This layer's mean shift is negative from the blank and positive from the stack with no layer, so the calculation doesn't show which way it moves a threshold.", "threshold_shift_of_all_cells_V": {"mean": -0.116, "standard_error": 0.074, "cells": 128, "mean_from_the_stack_with_no_layer": 0.149}, "r2SCAN": {"vacuum_step_hafnia_less_silica_eV": -1.737, "slab_gap_eV": 3.867, "highest_filled_state_shares": {"O": 0.95, "Si": 0.02, "Hf": 0.01, "Ta": 0.0, "Dy": 0.02}, "lowest_empty_state_shares": {"O": 0.4, "Si": 0.0, "Hf": 0.6, "Ta": 0.0, "Dy": 0.0}, "threshold_shift_V": 0.771, "largest_force_left_eV_per_angstrom": 0.095, "dopants": {"Dy": {"effective_coordination_number": 5.28, "oxygen_bond_angstrom": 2.25, "share_of_its_oxygens_on_Si": 0.56, "share_of_its_oxygens_on_Hf": 0.39}, "Ta": {"effective_coordination_number": 5.35, "oxygen_bond_angstrom": 1.952, "share_of_its_oxygens_on_Si": 0.5, "share_of_its_oxygens_on_Hf": 0.35}}, "Si_O_Si_bridges": 39, "oxygens_on_one_Si": 18, "O_O_bonds": 0}, "HSE06_on_that_structure": {"vacuum_step_hafnia_less_silica_eV": -1.881, "slab_gap_eV": 4.895}, "structure_from_the_learned_potentials": {"cell_angstrom": [10.5, 10.5, 30.0], "elements": "O Si Si Si O O O Si O O O O O O O Si O O Si Si O O Si O O Si O O Si O Si O Si O Si O O O Si O O O O O Si Si O O O Si O O O O Si O O Si O O O O O Si O Si O Si Si Si O O O O Hf O O O Hf Hf O Hf O Hf Hf O O Hf O O O O Hf O O O O Hf Hf O O O Hf O O Hf O O O O Hf O Hf Hf O O Hf Hf Hf O O O O O O O O O Hf O O Hf Hf Hf Hf O O O O Hf O O O O O O Ta O O O O O O O Ta O Dy Dy O O O O O Dy Ta Ta O Dy", "tags": "000101011001010100111011011100010111100000010000100101010111101011000101121212111112222212121112122222221121222112121211212212111121221211222111111111111111111111111111", "positions_angstrom": [[7.743, 0.365, 5.785], [9.655, 6.299, 8.404], [7.18, 1.645, 6.66], [9.171, 7.059, 11.403], [1.966, 5.513, 5.987], [2.866, 3.987, 9.964], [10.245, 7.582, 7.618], [2.649, 9.572, 10.505], [9.826, 10.327, 10.101], [6.762, 8.245, 5.59], [7.498, 1.3, 8.238], [10.354, 2.218, 11.049], [8.402, 5.485, 7.753], [4.192, 9.891, 10.944], [0.429, 5.288, 8.325], [9.62, 1.889, 12.512], [3.124, 0.401, 7.011], [3.268, 7.054, 7.749], [2.562, 8.802, 14.511], [5.085, 2.835, 12.861], [6.405, 10.049, 13.511], [9.973, 4.476, 6.033], [3.725, 4.985, 10.934], [5.736, 3.146, 14.313], [5.882, 6.712, 7.578], [1.804, 7.053, 12.196], [8.867, 8.585, 11.807], [7.211, 10.012, 10.33], [1.796, 0.036, 7.881], [5.55, 1.588, 6.46], [4.544, 6.226, 8.336], [2.205, 8.198, 11.174], [3.195, 3.532, 8.428], [9.228, 6.87, 9.815], [0.962, 3.567, 15.506], [8.778, 3.109, 13.132], [1.97, 7.522, 13.728], [1.057, 1.199, 8.776], [6.973, 10.341, 8.787], [4.412, 6.795, 5.451], [4.245, 4.676, 7.953], [9.366, 8.758, 5.599], [4.045, 2.17, 8.536], [2.692, 5.765, 11.89], [7.913, 9.271, 6.179], [8.308, 4.665, 6.356], [7.144, 5.593, 5.552], [2.264, 9.379, 8.927], [6.249, 5.721, 19.073], [2.872, 6.86, 6.171], [5.365, 10.351, 8.429], [4.529, 6.1, 9.988], [7.734, 9.245, 7.828], [8.825, 5.468, 15.121], [6.051, 6.814, 5.966], [1.749, 0.3, 11.086], [7.751, 3.126, 6.33], [8.623, 10.014, 11.142], [1.194, 4.428, 16.828], [3.677, 9.536, 13.603], [1.415, 9.851, 14.889], [1.903, 3.441, 7.416], [8.284, 6.005, 12.134], [0.908, 4.65, 6.893], [0.227, 6.686, 11.975], [7.735, 6.578, 15.611], [0.64, 10.018, 6.91], [0.274, 8.526, 6.419], [4.538, 0.976, 7.578], [0.499, 0.952, 10.266], [1.712, 7.989, 5.781], [0.315, 1.406, 13.452], [0.971, 5.86, 18.98], [2.13, 5.832, 22.728], [10.25, 2.498, 20.277], [10.103, 2.337, 22.521], [7.932, 6.801, 17.226], [2.13, 9.333, 22.731], [4.657, 2.223, 20.478], [4.727, 5.812, 20.388], [7.617, 9.425, 17.147], [10.096, 5.818, 20.426], [0.798, 9.085, 18.946], [3.596, 9.332, 24.128], [6.26, 0.589, 23.026], [7.376, 2.34, 22.729], [4.848, 5.838, 22.544], [6.26, 7.586, 23.027], [8.591, 2.045, 19.125], [4.891, 0.586, 24.501], [3.632, 3.986, 20.129], [7.706, 4.089, 24.545], [9.898, 9.18, 20.375], [6.046, 3.996, 20.924], [0.793, 4.111, 20.954], [7.373, 9.338, 22.731], [5.424, 7.73, 17.454], [3.596, 2.331, 24.128], [8.853, 2.337, 24.109], [10.145, 7.587, 24.476], [7.705, 0.59, 24.544], [10.101, 5.836, 22.521], [3.595, 5.832, 24.126], [4.848, 9.337, 22.545], [0.758, 7.569, 20.956], [1.83, 0.403, 18.651], [2.448, 7.581, 24.544], [8.24, 9.778, 19.52], [2.448, 4.082, 24.544], [4.891, 7.583, 24.501], [1.016, 0.582, 23.009], [6.022, 7.795, 20.642], [2.122, 7.495, 19.369], [1.016, 4.082, 23.006], [0.431, 0.554, 17.216], [2.448, 0.581, 24.549], [7.199, 3.806, 19.158], [8.853, 5.836, 24.109], [2.328, 4.251, 18.409], [1.342, 2.442, 18.982], [10.146, 4.084, 24.477], [8.859, 7.35, 19.911], [10.143, 0.586, 24.477], [4.891, 4.085, 24.502], [5.868, 0.549, 21.009], [4.849, 2.339, 22.545], [3.352, 0.706, 20.213], [5.917, 2.174, 18.902], [4.662, 9.42, 20.442], [3.276, 9.071, 18.761], [2.131, 2.33, 22.73], [7.21, 7.957, 18.677], [1.015, 7.583, 23.006], [8.852, 9.336, 24.109], [7.306, 0.694, 18.272], [7.375, 5.837, 22.729], [3.495, 7.525, 20.798], [8.915, 4.276, 20.093], [7.706, 7.586, 24.543], [6.26, 4.088, 23.027], [10.101, 9.336, 22.521], [5.698, 9.856, 18.708], [0.394, 0.566, 20.674], [3.839, 3.738, 17.134], [6.99, 4.014, 17.228], [1.15, 4.393, 14.172], [0.314, 0.832, 15.336], [3.502, 6.067, 18.633], [7.323, 1.318, 16.336], [10.002, 2.75, 15.644], [7.781, 8.084, 14.928], [3.953, 1.676, 13.424], [8.582, 0.673, 12.236], [6.316, 5.895, 15.256], [4.894, 0.121, 12.577], [1.915, 2.195, 15.509], [5.274, 5.493, 17.02], [4.087, 1.998, 15.768], [5.789, 1.726, 11.893], [5.362, 10.297, 15.838], [4.633, 4.105, 11.968], [3.225, 8.327, 15.927], [3.334, 0.541, 17.276], [9.811, 5.012, 13.3], [4.409, 9.283, 17.097], [7.381, 9.908, 15.283], [9.099, 0.064, 14.947], [7.772, 3.328, 15.326]]}, "structure_after_r2SCAN": {"cell_angstrom": [10.5, 10.5, 30.0], "elements": "O Si Si Si O O O Si O O O O O O O Si O O Si Si O O Si O O Si O O Si O Si O Si O Si O O O Si O O O O O Si Si O O O Si O O O O Si O O Si O O O O O Si O Si O Si Si Si O O O O Hf O O O Hf Hf O Hf O Hf Hf O O Hf O O O O Hf O O O O Hf Hf O O O Hf O O Hf O O O O Hf O Hf Hf O O Hf Hf Hf O O O O O O O O O Hf O O Hf Hf Hf Hf O O O O Hf O O O O O O Ta O O O O O O O Ta O Dy Dy O O O O O Dy Ta Ta O Dy", "tags": "000101011001010100111011011100010111100000010000100101010111101011000101121212111112222212121112122222221121222112121211212212111121221211222111111111111111111111111111", "positions_angstrom": [[7.743, 0.365, 5.785], [9.655, 6.299, 8.404], [7.18, 1.645, 6.66], [9.102, 7.037, 11.398], [1.966, 5.513, 5.987], [2.843, 3.973, 9.959], [10.245, 7.582, 7.618], [2.541, 9.525, 10.529], [9.78, 10.348, 10.081], [6.762, 8.245, 5.59], [7.498, 1.3, 8.238], [10.295, 2.201, 11.089], [8.402, 5.485, 7.753], [4.078, 9.782, 11.03], [0.429, 5.288, 8.325], [9.496, 1.869, 12.518], [3.124, 0.401, 7.011], [3.268, 7.054, 7.749], [2.34, 8.731, 14.558], [4.898, 2.8, 12.939], [6.174, 10.021, 13.646], [9.973, 4.476, 6.033], [3.679, 4.978, 10.938], [5.534, 3.086, 14.407], [5.882, 6.712, 7.578], [1.672, 6.994, 12.19], [8.891, 8.58, 11.803], [7.182, 9.96, 10.318], [1.796, 0.036, 7.881], [5.55, 1.588, 6.46], [4.544, 6.226, 8.336], [1.974, 8.177, 11.169], [3.195, 3.532, 8.428], [9.216, 6.862, 9.814], [0.685, 3.456, 15.567], [8.635, 3.072, 13.15], [1.842, 7.446, 13.728], [1.057, 1.199, 8.776], [6.973, 10.341, 8.787], [4.412, 6.795, 5.451], [4.245, 4.676, 7.953], [9.366, 8.758, 5.599], [4.045, 2.17, 8.536], [2.62, 5.76, 11.862], [7.913, 9.271, 6.179], [8.308, 4.665, 6.356], [7.144, 5.593, 5.552], [2.264, 9.379, 8.927], [5.857, 5.548, 19.177], [2.872, 6.86, 6.171], [5.365, 10.351, 8.429], [4.501, 6.084, 9.995], [7.734, 9.245, 7.828], [8.414, 5.351, 15.208], [6.051, 6.814, 5.966], [1.69, 0.295, 11.092], [7.751, 3.126, 6.33], [8.591, 9.995, 11.126], [0.874, 4.291, 16.917], [3.439, 9.55, 13.709], [1.121, 9.704, 14.928], [1.903, 3.441, 7.416], [8.126, 6.045, 12.102], [0.908, 4.65, 6.893], [0.105, 6.567, 12.021], [7.362, 6.497, 15.717], [0.64, 10.018, 6.91], [0.274, 8.526, 6.419], [4.538, 0.976, 7.578], [0.455, 0.966, 10.262], [1.712, 7.989, 5.781], [0.123, 1.312, 13.509], [0.608, 5.696, 19.106], [1.7, 5.678, 22.848], [9.876, 2.348, 20.381], [9.673, 2.182, 22.641], [7.56, 6.668, 17.338], [1.701, 9.178, 22.851], [4.289, 2.073, 20.589], [4.343, 5.664, 20.489], [7.292, 9.295, 17.276], [9.716, 5.669, 20.534], [0.433, 8.96, 19.067], [3.166, 9.177, 24.248], [5.831, 0.434, 23.146], [6.946, 2.185, 22.849], [4.418, 5.683, 22.664], [5.831, 7.432, 23.147], [8.218, 1.897, 19.243], [4.461, 0.431, 24.621], [3.248, 3.826, 20.248], [7.276, 3.934, 24.665], [9.531, 9.039, 20.494], [5.666, 3.839, 21.034], [0.383, 3.959, 21.082], [6.943, 9.183, 22.851], [5.061, 7.592, 17.619], [3.166, 2.176, 24.248], [8.423, 2.182, 24.229], [9.715, 7.432, 24.596], [7.275, 0.435, 24.664], [9.672, 5.681, 22.641], [3.165, 5.677, 24.246], [4.418, 9.182, 22.665], [0.372, 7.419, 21.065], [1.488, 0.257, 18.735], [2.018, 7.426, 24.665], [7.873, 9.639, 19.654], [2.018, 3.927, 24.664], [4.462, 7.428, 24.622], [0.586, 0.427, 23.129], [5.624, 7.63, 20.758], [1.748, 7.351, 19.471], [0.586, 3.927, 23.126], [0.17, 0.421, 17.252], [2.018, 0.426, 24.669], [6.818, 3.67, 19.241], [8.423, 5.681, 24.229], [1.979, 4.108, 18.511], [0.977, 2.291, 19.095], [9.716, 3.929, 24.597], [8.487, 7.205, 20.019], [9.714, 0.432, 24.597], [4.462, 3.93, 24.622], [5.479, 0.397, 21.131], [4.419, 2.184, 22.665], [2.989, 0.556, 20.315], [5.55, 2.028, 19.003], [4.279, 9.272, 20.552], [2.913, 8.926, 18.852], [1.701, 2.176, 22.85], [6.858, 7.83, 18.792], [0.586, 7.428, 23.126], [8.422, 9.181, 24.229], [6.95, 0.55, 18.398], [6.945, 5.682, 22.85], [3.095, 7.377, 20.909], [8.54, 4.142, 20.146], [7.276, 7.432, 24.663], [5.831, 3.933, 23.147], [9.671, 9.182, 22.641], [5.345, 9.718, 18.841], [-0.003, 0.423, 20.816], [3.507, 3.589, 17.249], [6.645, 3.893, 17.296], [0.855, 4.337, 14.265], [0.057, 0.711, 15.37], [3.136, 5.916, 18.743], [7.055, 1.197, 16.468], [9.739, 2.627, 15.699], [7.522, 7.999, 15.045], [3.735, 1.669, 13.478], [8.462, 0.656, 12.208], [5.9, 5.94, 15.352], [4.685, 0.083, 12.665], [1.653, 2.094, 15.569], [4.92, 5.373, 17.106], [3.811, 1.888, 15.87], [5.612, 1.667, 12.002], [5.082, 10.199, 15.991], [4.53, 4.082, 12.016], [2.963, 8.234, 15.983], [3.02, 0.425, 17.385], [9.511, 5.022, 13.409], [4.093, 9.169, 17.213], [7.11, 9.816, 15.407], [8.818, -0.017, 15.024], [7.532, 3.17, 15.438]]}, "notes_on_the_results": {"known_limit": "Where our DFT code holds a lanthanide's 4f shell in the core, it uses pslibrary's PAW files with an added f projector. That projector was set by agreement with VASP, so a repeat in VASP isn't wholly independent. "}, "run_times": ["melt and quench of 2 cells with the learned potential PET-MAD, 64 runs (168 atoms): 2,017 to 6,355 s each on 4 vCPUs (AMD EPYC, Intel Xeon).", "r²SCAN relaxation in our DFT code, 128 runs (168 atoms): 111 to 1,017 s each on 16 vCPUs (AMD EPYC, Intel Xeon).", "HSE06 single point in our DFT code, 4 runs (168 atoms): 610 to 1,222 s each on 16 vCPUs (AMD EPYC, Intel Xeon)."]}